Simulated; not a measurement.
{"property": "adsorption energy", "adsorbate": "Cr(CO)6", "adsorbate_name": "hexacarbonylchromium", "adsorbate_formula": "C6CrO6", "surface": "bare Mo(110)", "series": ["Adsorption of the metal carbonyls on bare Mo(110), changing the metal", "Adsorption of Cr(CO)6 on the close-packed faces of bare metals, changing the metal", "Adsorption of Cr(CO)6 on the metals, nitrides and oxides that meet in selective deposition, changing the surface"], "definition": "The energy of the slab with one adsorbate, less those of the relaxed clean slab and the free adsorbate, so that a negative one means binding. It has no zero-point, thermal or spin–orbit term.", "method": "Plane-wave PAW DFT, with a dipole correction and Gaussian smearing of 0.2 eV, extrapolated to none. r²SCAN+rVV10 relaxed the slabs at a cutoff of 570 eV with a Γ-centred 3×3 mesh. rev-vdW-DF2 and vdW-DF2 each relaxed the lowest structure and its references again, with no search of its own (so a looser form may be lower in it) and with the slab scaled to its own lattice, at 510 eV (570 for vdW-DF2). The free adsorbate is in a box, at Γ with 0.01 eV of smearing, relaxed from a conformer that the learned potential OrbMol chose. The DFT code's cutoffs are the middle of a smooth edge, and its single points have its search for lower electronic states. The slab's runs have no spin, and that with the adsorbate was tested for a magnetic state.", "slab": "The slab was cut from the bulk crystal, with 4 atomic layers. The lowest 2 are held at the bulk's places. Its cell has 64 Mo, and one adsorbate on one side, which is 0.89 per nm².", "search": "The learned potential PET-MAD with D3 and another learned potential proposed poses from 240 starts and 64 further moves. DFT took a few steps in 10 trials, and went on to relax 3. The search was for the whole molecule, and didn't look for its reactions, whose products may lie much lower. Starts were put in contact, so a barrier may lie between the gas and a structure here.", "known_errors": "Against 16 measured energies of NH₃ and small organic molecules on Cu, Ag, Au and Pt, r²SCAN+rVV10 failed our check. It missed them by 0.22 eV on average (31% of their mean), always binding too strongly, and changes between like cases by 0.22 eV (42%). The other methods' errors in the energies were 11% in rev-vdW-DF2, 34% in vdW-DF2 and 55% in RPBE (4 cases). None of those adsorbates had Cr. Against the RPA on its own structures, on Cu, Ru, Mo and TiN, r²SCAN+rVV10 bound molecules more strongly by 0.42 eV on average (44%, in 38 cases), and atoms and radicals by 0.45 eV (12%, in 17). rev-vdW-DF2 did so by 21% and 13%. In 70 random cases, two searches that were at least as thorough as this one differed by over 0.05 eV in five (by up to 1.2 eV, or about 50%), and in a sixth only one of them found a minimum with the molecule whole. So a lower structure is missed in a few per cent or more. In 25 cases, 1.3 to 2 times the area moved the energy by 0.02 eV on average (1%), and 0.19 at most. On ten metallic faces two more held layers moved CO's and O's energies by 0.06 eV on average (2%), and by 0.13 at most.", "adsorption_energy_eV": {"r²SCAN+rVV10": -4.93, "rev-vdW-DF2": -4.49, "vdW-DF2": -1.92}, "agreement": "The 3 functionals agree on the sign. They span 3.01 eV, or 61% of r²SCAN+rVV10's value.", "log10_of_the_desorption_rate_per_s": {"about": "Only an estimate, which takes the binding energy for the barrier. Its prefactor of 1e16 per second is assumed, and could be off by two or three powers of ten. Each 0.1 eV of error in the energy is about another, and r²SCAN+rVV10 mostly binds too strongly, so the true rate is probably higher, and may lie outside the range. A reaction may come first.", "150 °C": {"r²SCAN+rVV10": -43, "range_over_the_functionals": [-43, -7]}, "300 °C": {"r²SCAN+rVV10": -27, "range_over_the_functionals": [-27, -1]}}, "in_r²SCAN+rVV10": {"geometry": {"about": "A bond here is a distance within 0.4 Å of the sum of two covalent radii, or 0.3 Å with H.", "binding": "3 of its C are each bonded to 3 Mo of the surface; 1 of its O is bonded to 1 Mo of the surface; 2 of its O are each bonded to 2 Mo of the surface.", "bonds_to_the_surface": {"adsorbate C (which had bonds to 1 Cr and 1 O) to surface Mo": {"ang": [2.13, 2.14, 2.16, 2.2, 2.21, 2.29, 2.29, 2.3, 2.3], "bond_index_ICOBI": [0.57, 0.56, 0.41, 0.37, 0.37, 0.42, 0.42, 0.41, 0.41]}, "adsorbate O (which had bonds to 1 C) to surface Mo": {"ang": [2.12, 2.13, 2.13, 2.27, 2.27], "bond_index_ICOBI": [0.41, 0.34, 0.35, 0.29, 0.29]}}, "height_of_its_lowest_C_over_the_outermost_Mo_ang": 1.36, "its_most_changed_bonds_free_and_adsorbed_ang": {"C–O": [[1.142, 1.346], [1.142, 1.346], [1.142, 1.279], [1.142, 1.14]], "Cr–C": [[1.895, 2.031], [1.895, 2.031], [1.895, 2.018], [1.895, 1.888]]}, "largest_move_in_the_slab_but_for_H_ang": {"Mo": 0.22}, "shortest_distance_to_its_periodic_images_ang": 5.57}, "parts_of_the_energy_eV": {"straining_the_slab": 0.8, "straining_the_adsorbate": 5.82, "between_its_periodic_images_without_the_slab": -0.01, "joining_the_two_in_those_shapes": -11.54}, "rVV10's_term_within_the_whole_eV": -0.97, "bader_charges_e": {"net_on_the_adsorbate's_atoms": -3.2, "at_its_closest_bonds_before_and_after": {"adsorbate C (which had bonds to 1 Cr and 1 O)": [0.97, -0.21], "adsorbate O (which had bonds to 1 C)": [-1.18, -1.14], "surface Mo": [-0.07, 0.36]}}, "dipole_of_the_free_adsorbate_debye": 0.0, "work_function_clean_and_covered_eV": [4.74, 5.02], "d_band_centre_of_the_clean_site_from_the_fermi_level_eV": {"Mo": -0.22}, "other_relaxed_structures": [{"binding": "Its Cr is bonded to 1 Mo of the surface; 3 of its C are each bonded to 3 Mo of the surface; 3 of its O are each bonded to 2 Mo of the surface.", "closest_bonds": ["adsorbate Cr (which had bonds to 6 C) to surface Mo, 2.73 Å", "adsorbate C (which had bonds to 1 Cr and 1 O) to surface Mo, 2.10 Å"], "energy_from_the_same_zero_eV": -4.81}], "structure": {"about": "In Å, from the slab's nearest atom, with z along the outward normal.", "cell_ang": [[10.891, 0.0, 0.0], [-3.63, 10.268, 0.0], [0.0, 0.0, 28.0]], "adsorbate": ["Cr 2.75 -1.94 2.30", "C 2.65 -3.72 1.33", "O 3.03 -4.97 1.68", "C 4.05 -2.84 3.34", "O 4.83 -3.39 3.96", "C 3.00 -0.44 3.42", "O 3.17 0.47 4.09", "C 1.44 -2.65 3.46", "O 0.66 -3.08 4.16", "C 4.40 -1.26 1.33", "O 5.70 -1.20 1.68", "C 1.21 -0.87 1.56", "O 0.27 -0.19 2.09"], "nearest_atoms_of_the_slab": ["Mo 0.00 0.00 0.00", "Mo 3.78 -2.68 -0.14", "Mo 1.83 -5.22 -0.07", "Mo 5.53 0.02 -0.07", "Mo 6.48 -2.59 0.06", "Mo 4.60 -5.25 0.06", "Mo 1.01 -2.65 0.15", "Mo 2.83 -0.07 0.14", "Mo 8.25 -0.04 -0.09", "Mo 2.79 -7.77 -0.09", "Mo 4.62 -1.29 -2.24", "Mo 2.76 -3.93 -2.24", "Mo 1.89 -1.34 -2.14", "Mo -1.73 -2.61 -0.08", "Mo 1.89 2.50 -0.08"]}}, "as_the_other_functionals_relaxed_it": {"rev-vdW-DF2": {"lattice_longer_by_percent": 0.1, "bond_from_its_C_to_Mo_ang": 2.14}, "vdW-DF2": {"lattice_longer_by_percent": 2.7, "binding": "3 of its C are each bonded to 3 Mo of the surface; 2 of its O are each bonded to 2 Mo of the surface; 1 of its O is bonded to 1 Mo of the surface.", "bond_from_its_C_to_Mo_ang": 2.19}}, "orbital_levels_from_the_vacuum_eV": {"about": "An empty level within 1.2 eV of the vacuum is left out.", "r²SCAN+rVV10": {"free_adsorbate": {"highest_filled": -6.6, "lowest_empty": -2.26}}}, "runs_below": "They are those on the slab with its adsorbate, and any that ran out of memory. The references' had like inputs, and are left out with their warnings. The first steps were stopped after six on purpose, which the DFT code can call a failure.", "run_times": ["relaxations with a learned potential, and not DFT (77 atoms): 31 s on one shared H100.", "search for poses with the learned potential PET-MAD-S 1.6.0 and D3 (77 atoms): 1,351 s on 16 vCPUs (AMD EPYC).", "r²SCAN+rVV10 first steps from several poses in the DFT code, 3 runs (77 atoms): 861 to 5,941 s each on 8 vCPUs (AMD EPYC, Intel Xeon).", "r²SCAN+rVV10 relaxation, 3 runs (77 atoms): 658 to 1,229 s each on 8 vCPUs (AMD EPYC, Intel Xeon).", "r²SCAN+rVV10 single point (77 atoms): 960 s on 16 vCPUs (AMD EPYC).", "r²SCAN+rVV10 single point (77 atoms): 491 s on 8 vCPUs (AMD EPYC).", "run in the DFT code that needed more memory: 310 s on 8 vCPUs (AMD EPYC).", "rev-vdW-DF2 relaxation (77 atoms): 822 s on 8 vCPUs (AMD EPYC).", "rev-vdW-DF2 single point (77 atoms): 103 s on 8 vCPUs (AMD EPYC).", "vdW-DF2 relaxation (77 atoms): 850 s on 8 vCPUs (Intel Xeon).", "vdW-DF2 single point (77 atoms): 85 s on 16 vCPUs (AMD EPYC)."]}